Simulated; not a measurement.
{"formula": "Mg2SnSiP4", "space_group": "I-4", "property": "point defect", "of": {"defect": "Al on Si's site"}, "method": {"name": "r²SCAN supercell at one k-point, searched from several starting structures in PBEsol, corrected for its size, and set against HSE06's band edges", "program": "VASP 6.6.1, with our DFT code for the band edges and the permittivity, and pydefect 0.10.1 for the correction", "known_error": "Twenty-four acceptors' levels were 0.26 eV from measured ones on average, and mostly too deep, and localised holes were up to 0.8 eV too deep; formation energies were 0.5 eV off for Schottky and Frenkel pairs, nearly all in halides, and a like calculation of neutral oxygen vacancies was 0.8 eV off."}, "notes": ["Charges from +3 to −1 were calculated, in a supercell of 48 atoms whose images lie 10.7 Å apart. There, at one mean-value k-point, away from Γ, VASP relaxed 13 defect structures with PBEsol, and then, with r²SCAN, the best at each charge that the defect held. A relaxation stops, often at its first step in the second functional, once it is predicted to gain under 4 meV more in the first or 8 meV in the second, and that gain is counted. One that runs out of steps may have up to 50 meV left. The size correction (after Kumagai and Oba) uses a static permittivity of 10.3 to 10.9 by axis.", "Only the nearest neighbours are listed, so longer bonds may be left out.", "The remaining notes are on the crystal's structure and ground state.", "The gap in r²SCAN is typically 20 to 30% too narrow, by our tests."], "caution": "Some of these results are doubtful; see the notes after them.", "values": {"host_band_gap_eV": 2.34, "stable_charges": [0, -1], "further_charges_may_be_stable": true, "transition_levels": [{"charges": "0/-1", "above_valence_band_eV": 0.38, "below_conduction_band_eV": 1.96}], "formation_energy_with_fermi_level_at_valence_band_top_eV": {"0": 1.35, "-1": 1.73}, "formation_energy_with_fermi_level_in_mid_gap_eV": 0.55, "growth_for_these_energies": {"favours_the_defect": "most", "chemical_potentials_from_elements_at_0_K_eV": {"Al": -1.3, "Si": -0.48}, "in_equilibrium_with": ["solid MgSnP₂ from the Materials Project", "solid AlP from the Materials Project", "solid Mg₃P₂ from the Materials Project", "solid MgP₄ from the Materials Project"]}, "unpaired_electrons": {"0": 1, "-1": 0}}, "structure": {"cell": {"a": 5.8, "c": 10.888}, "sites": [["Mg", "2a", 0, 0, 0], ["Mg", "2c", 0, 0.5, 0.25], ["Sn", "2b", 0, 0, 0.5], ["Si", "2d", 0, 0.5, 0.75], ["P", "8g", 0.2287, 0.273, 0.8661]], "relaxed_in": "r²SCAN", "starting_structure": "a calculated one from the Open Quantum Materials Database"}, "ground_state": {"method": "r²SCAN", "program": "our DFT code", "energy_above_hull_meV_per_atom": 4, "magnetic_order": "none"}, "notes_on_the_results": {"notes": ["Aligned by the mean electrostatic potential, HSE06's valence-band top lies 0.29 eV below r²SCAN's, and its conduction-band bottom 0.08 eV above r²SCAN's, whose gap is 1.97 eV with the supercell's settings. These values leave out spin–orbit coupling, which hardly changes the ground state's gap. Unless it is said below, a deep level stays put while those edges move, so its depth changes by that edge's shift.", "At the level (0/−1) the hole is localised on a pair of P that were 3.89 Å apart, though it is at the point of spreading. Its energy is taken from the orbital that it empties, in the distorted cell with that orbital filled, since r²SCAN would spread it out, and moves with the valence-band top from r²SCAN to HSE06. In our tests holes that spread this far over their neighbours came out 0.2 to 0.3 eV too deep in a cell of the usual size. It isn't known whether the defect can turn positive, since no starting structure put a second hole into the first one's distortion.", "At a charge of −1, it has 4 P at 2.35 Å, where Si had 4 P at 2.26 Å. At a charge of 0 the defect has the localised hole. It is shared by two P, which close from 3.89 to 3.75 Å and hold 23% and 19% of its orbital.", "These energies put the crystal 4 meV per atom above its competing phases of other formulas, which is within the functional's error, so it is taken as level with them, which narrows the chemical potentials' range or fixes them.", "The following capture's numbers are only for information, and aren't settled, since the carrier is loosely trapped, and in GaN such a one's emission came out 0.8 eV too low. At a charge of 0 the defect can capture an electron from the conduction-band bottom, which frees 1.96 eV. The atoms then move, by 1.3 amu^½ Å in mass-weighted distance, and give 0.18 eV to phonons, so the emission peaks at 1.78 eV. Of that relaxation, 0.06 eV is the correction for the cell's size, mostly for the ions' polarisation beyond it. The motion and its forces are only those within the cell. By the forces that set off that motion, the phonons' mean energy is 36 meV, and so the Huang–Rhys factor is 5.0. That makes the band 0.19 eV wide at half its height in the cold, and 0.24 eV at 300 K. The two states' parabolas cross 4.4 eV up, which is the classical barrier to capture without light. Any error in HSE06's gap passes into these energies.", "With the Fermi level less than 0.62 eV below the conduction-band bottom its energy is below zero, so it would form until it had pushed the Fermi level back."]}, "run_times": {"this_property": ["Our DFT code, r²SCAN single point (8 atoms, 4×4×4 k-mesh): 6 s on 4 vCPUs (AMD EPYC).", "Our DFT code, HSE06 single point with band energies (8 atoms, 4×4×4 k-mesh, bands at 2 k-points): 41 s on 16 vCPUs (AMD EPYC).", "Our DFT code, r²SCAN single point with band energies (8 atoms, 5×5×5 k-mesh, bands at 4 k-points): 9 s on 4 vCPUs (AMD EPYC).", "Our DFT code, r²SCAN DFPT Γ-point phonons, permittivity and Born charges with their ground state (8 atoms, 75 k-points, further k-points of its own for the field's response): 23 s on 16 vCPUs (AMD EPYC).", "pydefect, finite-size charge corrections, 17 runs: 2 to 3 s each on 4 vCPUs (AMD EPYC), summing to 42 s.", "Its runs, timed or not, include those on the perfect crystal, and any on an element, but not those behind its hull of competing phases."]}}